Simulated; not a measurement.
{"formula": "MnCrF5", "space_group": "C2/c", "property": "lattice thermal conductivity", "of": {"temperature_K": 600}, "method": {"name": "the phonons' Boltzmann equation with three-phonon, four-phonon and isotope scattering but none by spins, and wave-like tunnelling between branches, on forces from r²SCAN+U", "program": "The DFT code, phono3py 4.13 and FourPhonon 1.3, with our own scripts for the force constants", "known_error": "In our tests near 300 K, some in PBEsol, crystals that were too anharmonic for this method or had imaginary modes came out at 0.3 to 4 times the measured value."}, "notes": ["The forces are those of the ferromagnetic state that was calculated, at 0 K. Heat that the spins carry is left out, and so is their scattering of phonons. That scattering would lower the lattice's part, above all where the spins are disordered. In our test at 300 K, MnF₂, MnO and MnTe, and NiO and Fe₂O₃ with a U, came out at 0.7 to 1.4 times their measured conductivities, but Cr₂O₃ at 3.4 times.", "An element's sites are numbered in the order in which the structure lists them.", "Wavevectors q are in the reciprocal axes of the conventional cell.", "The remaining notes are on the crystal's structure and ground state.", "In our tests on five chlorides and bromides, the gap in r²SCAN with a U was up to 1.5 eV too narrow. We have tested no fluoride, whose gap may be several eV too narrow.", "r²SCAN+U can choose the wrong magnetic order, or give one to a crystal that really has none."], "caution": "Some of these results are doubtful; see the notes after them.", "structure": {"cell": {"a": 8.627, "b": 6.291, "c": 7.382, "beta": 115.37}, "sites": [["Mn", "4e", 0, 0.4632, 0.25], ["Cr", "4a", 0, 0, 0], ["F", "4e", 0, 0.0905, 0.25], ["F", "8f", 0.0193, 0.2989, 0.9673], ["F", "8f", 0.2406, 0.0339, 0.628]], "relaxed_in": "r²SCAN+U (U = 1.7 eV on Mn and 1 eV on Cr)", "starting_structure": "a measured one from the Crystallography Open Database"}, "values": {"conductivity_W_per_m_K": null}, "ground_state": {"method": "r²SCAN+U", "program": "dft", "energy_above_hull_meV_per_atom": 15, "magnetic_order": "ferromagnetic", "kind_of_order_is_decided_in_this_method": false}, "notes_on_the_results": {"notes": ["The conductivity isn't settled, since at 600 K the calculated widths of its phonons are on average 17.9% of their frequencies, counting none as over 100%, and we trust this perturbation theory only up to 8%. Without four-phonon scattering, whose calculated rates are unsure once they are so high, the mean width would be 10.0%. The fitted force constants give no imaginary phonon.", "The solution itself came to 1.37 W/(m K), as a mean over directions. That and the figures below may be far off, and count as no values. In our tests, crystals that were too anharmonic mostly came out at 0.4 to 0.9 times their measured conductivities, but CuI at 4 times. The force constants were fitted to the forces in 100 randomly displaced supercells, with Born charges found by perturbation theory with PBEsol+U, on the crystal as relaxed in that, with a U of 2.8 eV on Cr and 3.9 eV on Mn.", "By direction, the solution came to 1.69 W/(m K) along a, 0.98 along b and 1.38 along c, and its principal values are 0.98, 1.38 and 1.75. The lowest lies along b.", "The heat capacity is 3.04 MJ/(m³ K). In displacements as large as classical thermal motion's, the cubic forces are 26% of the harmonic ones. The strongest bonds set that figure, which says little of a loosely held atom. Over all the modes, most of which carry little heat, the phonons' widths are on average 17.9% of their frequencies, and would be 10.0% without four-phonon scattering. Four-phonon collisions make 37% of the scattering of those that carry the heat.", "Half of the heat is carried by phonons below 116 cm⁻¹, and nine tenths below 437, in a spectrum that reaches 685. Half is carried by free paths of over 0.65 nm, in modes that hold 5.0% of the heat capacity. Half is carried by phonons that are faster than 2.8 km/s, and half by those that live longer than 0.21 ps. These medians follow whichever modes still carry the heat, so more scattering can raise them.", "By frequency, in steps of 100 cm⁻¹ from zero, the shares of the heat are 46, 15, 9, 17, 6 and 5%, with 2% above 600. By branch, counted from the lowest at each wavevector, the first 6 carry 15, 17, 7, 4, 4 and 2%, and the other 36 together 51%.", "These are the 8 modes with the largest shares of the heat on this mesh of 630 wavevectors, each with its number of equivalent wavevectors, its frequency, speed and lifetime, and their joint share: branch 2 at q = (0, 0, 1/7), ×2, 29 cm⁻¹, 6.9 km/s, 4.1 ps, 4.4%; branch 1 at q = (0, 1/9, 1/7), ×4, 31 cm⁻¹, 6.2 km/s, 2.4 ps, 3.4%; branch 2 at q = (1/5, 0, −1/7), ×2, 42 cm⁻¹, 4.8 km/s, 2.9 ps, 1.7%; branch 2 at q = (1/5, 1/9, 0), ×4, 41 cm⁻¹, 5.5 km/s, 1.4 ps, 1.6%; branch 2 at q = (1/5, 0, 0), ×2, 19 cm⁻¹, 2.2 km/s, 14 ps, 1.6%; branch 1 at q = (0, 2/9, 1/7), ×4, 37 cm⁻¹, 5.5 km/s, 1.4 ps, 1.2%; branch 1 at q = (1/5, 1/9, −2/7), ×4, 36 cm⁻¹, 4.7 km/s, 1.4 ps, 1.0%; branch 1 at q = (1/5, 1/9, −1/7), ×4, 33 cm⁻¹, 3.4 km/s, 1.9 ps, 0.9%. The modes nearest Γ also stand for the longer waves that the mesh misses, so their shares, and those of the lowest frequencies, depend on the mesh. The four-phonon rates are sampled at random, so the lifetime and share of a mode that is scattered mostly that way can be far off.", "It would be 38% higher without four-phonon scattering, the same with one isotope of each element, and 1% lower by relaxation times, which treat every collision as resisting the flow. Tunnelling between modes gives 56% of it, or 0.77 W/(m K), which is left out of the shares of the heat above. Our own correction for the longest sound waves, which phono3py's mesh samples poorly, gives 4% of the conductivity. In grains of 100 nm, whose walls scatter every phonon, it is 1.34 W/(m K), or 98% as much. Of the heat in those grains, tunnelling aside, half is carried below 124 cm⁻¹ and nine tenths below 443, and the lowest three branches carry 36%. With the bulk crystal's tunnelling, the conductivity within such a grain is 1.65 W/(m K) along a, 0.97 along b and 1.36 along c. Tunnelling isn't calculated again for the mean values without four-phonon scattering, with one isotope of each element and in grains, but is held at 0.77 W/(m K).", "By the fitted force constants, the lowest optical mode at Γ is 43 cm⁻¹, with 99% of its kinetic energy on F (54% on F3 and 45% on F2); and the lowest mode of the waves that double the cell, at q = (1/2, 1/2, 0), is 7 cm⁻¹, with 99% of its kinetic energy on F (55% on F3 and 26% on F1). Under 40 cm⁻¹ the fit can be off by tens of cm⁻¹, and can hide a weak instability.", "At 600 K its phonons are strongly damped. Heat then also shifts their frequencies, which is left out, and can change the value by a third or more.", "In its harmonic spectrum, by frozen waves, a mode at Γ or on the zone's boundary is too soft, beside the calculation's noise, to be sure of its frequency or that it's real.", "The remaining notes are on the crystal's structure and ground state.", "The magnetic order is undecided, since the lowest states are too close to rank with confidence.", "The gap depends on the order: in r²SCAN+U and on the same k-points, another state, with opposed spins and no net moment, has a gap that is 0.49 eV wider."]}, "run_times": {"this_property": ["Drawing of randomly displaced supercells: 2 s on 4 vCPUs (Intel Xeon).", "r²SCAN+U single point, 102 runs (spin-polarised): from 11 s (70 atoms, 2 k-points) to 47 s (70 atoms, 12 k-points) on 16 vCPUs (AMD EPYC), summing to 35 min.", "r²SCAN+U single point, 2 runs (42 atoms, 4 k-points, spin-polarised): 24 to 25 s each on 4 vCPUs (AMD EPYC).", "PBEsol+U single point (14 atoms, 63 k-points, spin-polarised): 13 s on 4 vCPUs (AMD EPYC).", "PBEsol+U single point (14 atoms, 245 k-points, spin-polarised): 15 s on 16 vCPUs (AMD EPYC).", "PBEsol+U relaxation (14 atoms, 63 k-points, spin-polarised, 5 steps): 10 s on 16 vCPUs (AMD EPYC).", "PBEsol+U single point with band energies, 2 runs (14 atoms, 245 k-points, spin-polarised): 16 s (bands at 122 k-points) and 18 s (bands at 51 k-points) on 16 vCPUs (AMD EPYC).", "PBEsol+U DFPT permittivity and Born charges with their ground state (14 atoms, 98 k-points, 128-point k-mesh for the field's response in a reduced basis, spin-polarised): 2.7 min on 16 vCPUs (AMD EPYC).", "phono3py and FourPhonon, phonon Boltzmann transport with three-phonon scattering and randomly sampled four-phonon processes, after a fit of force constants to given forces (14 atoms, 630 three-phonon q-points): 7.1 min on 16 vCPUs (Intel Xeon).", "Together these used 12 vCPU-hours."]}}